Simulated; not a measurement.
{"formula": "La5Ir2Ag", "space_group": "I4/mcm", "property": "magnetic ground state among collinear orders", "method": {"name": "r²SCAN", "program": "dft", "known_error": "On metals with no moment on V to Ni or in an f shell in our tests, it told rightly whether a magnet has a net moment or is an antiferromagnet in 4 of 7, gave moments to 7 of 18 that have no magnetic order, and made weak magnets' moments several times too large. Its competing phases and elements may have used any of our builds. Put on one zero, their energies agreed within 0.13 meV per atom in nine of ten, but about one magnetic run in fifty ended in another state."}, "notes": ["The moments are spins alone, and a site's is that within a sphere whose radius is about 0.4 of its atom's shortest bond.", "A label such as La2 counts that element's sites, in the structure's order.", "The values with spin–orbit coupling rest on a further run, with no atom moved and the spins started along c. All the others leave it out.", "The polarisation is averaged over about 0.1 eV."], "caution": "Some of these results are doubtful; see the notes after them.", "values": {"magnetic_order": "ferromagnetic", "kind_of_order_is_decided_in_this_method": true, "net_moment_μB_per_formula_unit": 0.81, "magnetisation_T": 0.041, "site_moments_μB": {"La2": 0.05}, "spin_polarisation_at_fermi_level_percent": 8, "with_spin_orbit": {"net_spin_moment_μB_per_formula_unit": 0.73}, "without_it_on_the_same_k_points": {"net_spin_moment_μB_per_formula_unit": 0.84}, "list_of_orders": [{"order": "parallel spins", "energy_meV_per_magnetic_atom": 0}, {"order": "no moments", "energy_meV_per_magnetic_atom": 5.0}]}, "structure": {"cell": {"a": 8.052, "c": 14.28}, "sites": [["La", "4c", 0, 0, 0], ["La", "16l", 0.1607, 0.6607, 0.1312], ["Ir", "8h", 0.3607, 0.8607, 0], ["Ag", "4a", 0, 0, 0.25]], "relaxed_in": "r²SCAN", "starting_structure": "a calculated one from the Alexandria database"}, "ground_state": {"method": "r²SCAN", "program": "dft", "energy_above_hull_meV_per_atom": 14}, "notes_on_the_results": {"notes": ["By their coarse meshes of k-points, the list's energies can be several meV off.", "DFT often gives a metal weak moments that the real one lacks, so this one's may not be real.", "This is the lowest state found from eight collinear starts. The list's distances and energies, per magnetic atom, are from rougher runs with fewer k-points, on the structure relaxed from parallel spins. With the full k-points, and relaxed only where that promised a gain, the best other state lies 5.5 meV per magnetic atom higher. Most of the moment lies outside the spheres of the atoms that count as magnetic, so these energies aren't couplings between those atoms' spins. The atoms that count as magnetic here are 4/5 of the La."]}}